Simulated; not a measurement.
{"formula": "Ag2Ga7", "space_group": "P-31m", "property": "optical response and colour of a metal", "method": {"name": "r²SCAN", "program": "dft", "known_error": "In our tests on 21 metals, its reflectance near 633 nm missed the measured one by 4 percentage points in the median, but by 19 to 28 in copper, TiN and AuAl₂, and in an earlier test by 38 in VN."}, "notes": ["The spectrum is that of independent particles, without local fields or spin–orbit coupling. The free electrons' damping isn't calculated, but taken as 0.1 eV. The transitions between bands are smeared by 0.1 eV, and their lifetimes, which would smooth peaks and dips, are left out.", "A reflectance is a flat surface's at normal incidence, and the colour is that of its mirror reflection in daylight. They and ε are means over polarisations. The film is free-standing and has that mean ε, and the sunlight is AM1.5G. The sphere is far smaller than the wavelength, and a value for a range is a mean over photon energy.", "r²SCAN puts the filled d bands of Ag too high, so any transitions from them begin too low, in a true metal by some tenths of an eV.", "The lowest plasmon is taken as the first energy at which ε₁ rises through zero with an ε₂ under 2, or under 5 if that zero is sharp. The strongest peak of energy loss can lie far higher. Over 8 eV ε₁ often grazes zero, so the plasmon can be many eV wide, and another zero could have counted. Its energy hasn't been tested against measurement."], "values": {"unscreened_plasma_energy_of_free_electrons_eV": 8.51, "least_unscreened_plasma_energy_over_polarisations_eV": 7.72, "polarisation_of_plasmon_and_onset": "across c", "lowest_plasmon_eV": 13.07, "interband_onset_eV": null, "reflectance_percent": {"450 nm": 84, "550 nm": 84, "633 nm": 83, "650 nm": 83}, "permittivity_at_633_nm": {"ε1": -37, "ε2": 29}, "interband_ε2": {"0.5 eV": 171, "0.75 eV": 97, "1 eV": 71, "1.25 eV": 54, "1.5 eV": 40, "2 eV": 27, "3 eV": 10, "5 eV": 2.3}, "plasmonic_quality_−ε1/ε2_at_633_nm": 1.3, "colour_CIELAB": {"L*": 93, "a*": 0, "b*": 0, "C*": 0}, "sunlight_absorbed_by_an_opaque_piece_percent": 14, "daylight_through_a_10_nm_film_percent": 10, "width_of_hyperbolic_range_eV": 0.0, "absorption_of_a_small_sphere_in_water_um2_per_um3": {"400 to 700 nm": 5.0, "700 to 1350 nm": 1.3}, "mean_interband_ε2_from_800_to_2500_nm": 78}, "structure": {"cell": {"a": 5.273, "c": 6.514}, "sites": [["Ag", "2c", "1/3", "2/3", 0], ["Ga", "1a", 0, 0, 0], ["Ga", "6k", 0.335, 0, 0.3352]], "relaxed_in": "r²SCAN", "starting_structure": "a calculated one from the Alexandria database"}, "ground_state": {"method": "r²SCAN", "program": "dft", "energy_above_hull_meV_per_atom": 106, "magnetic_order": "none"}, "notes_on_the_results": {"notes": ["The free electrons' plasma energy is 8.51 eV (8.9 across c and 7.7 along c). The plasmon is given for light polarised across c, where the crystal conducts best. With the transitions between bands, the lowest plasmon lies at 13.07 eV, where that polarisation's ε₁ rises through zero and ε₂, with the free electrons' part, is 0.45.", "For light polarised across c, the ε₂ of the transitions between bands is already over 1 at 0.3 eV, the lowest energy that is looked at, so no onset is given. A clear window, in which it stays under 1 just above the plasmon, is looked for only where the plasmon lies under 5 eV.", "At 633 nm, depending on the polarisation, it reflects 85% across c and 80% along c, a contrast of 5 points.", "The absorption of a small sphere of it in water has no strong, clear peak between 0.5 and 5 eV, but rises to 73 μm² per μm³ by 5 eV. The sphere's plasmon needs ε₁ near −3.5 and a small ε₂."]}, "run_times": {"this_property": ["r²SCAN single point with independent-particle optics (9 atoms, 448 k-points, 115 bands, k·p interpolation between the k-points): 2.4 min on 4 vCPUs (AMD EPYC)."]}}